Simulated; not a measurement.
{"formula": "Y3FeAlS7", "space_group": "P6_3", "property": "magnetic ordering temperature, exchange couplings and magnons", "method": {"name": "r²SCAN linear response, with a classical Monte Carlo", "program": "The DFT code and UppASD 6.0.2"}, "notes": ["These values belong to the calculated collinear order, which may well not be the real one, and another order would have others.", "The spins are turned slightly, with all the electrons free to relax, and the energy is mapped on E = −Σ J e·e over pairs of unit vectors, so a positive J favours parallel spins.", "The Curie–Weiss temperature is much rougher than an ordering temperature, and can have the wrong sign where couplings compete.", "A coupling's neighbours are the number of such pairs that an atom of its first site has, on average.", "With the same couplings, quantum spins S would have mean-field and Curie–Weiss temperatures (S + 1)/S times as large as these classical ones.", "The remaining notes are on the crystal's structure and ground state.", "r²SCAN can choose the wrong magnetic order, or give one to a crystal that really has none."], "caution": "Some of these results are doubtful; see the notes after them.", "values": {"neel_temperature_K": null, "mean_field_temperature_K": 280, "curie_weiss_temperature_K": -285, "model_keeps_the_order": true, "magnon_bandwidth_meV": 37, "fastest_magnon_speed_km_per_s": 18, "mean_spins_with_what_they_induce_μB": {"Fe": 3.89}, "chief_couplings": [{"pair": "Fe–Fe", "distance_Å": 3.07, "neighbours": 2, "spins": "opposed", "J_meV": -36.2}, {"pair": "Fe–Fe", "distance_Å": 6.14, "neighbours": 2, "spins": "parallel", "J_meV": -0.2}, {"pair": "Fe–Fe", "distance_Å": 9.22, "neighbours": 2, "spins": "opposed", "J_meV": -0.2}, {"pair": "Fe–Fe", "distance_Å": 10.1, "neighbours": 12, "spins": "opposed", "J_meV": {"from": -0.04, "to": -0.01}}]}, "structure": {"cell": {"a": 9.622, "c": 6.144}, "sites": [["Y", "6c", 0.153, 0.3779, 0], ["Fe", "2a", 0, 0, 0.3289], ["Al", "2b", "1/3", "2/3", 0.4247], ["S", "2b", "1/3", "2/3", 0.7878], ["S", "6c", 0.0917, 0.5709, 0.2698], ["S", "6c", 0.1021, 0.2375, 0.5885]], "relaxed_in": "r²SCAN", "starting_structure": "a calculated one from the Materials Project"}, "ground_state": {"method": "r²SCAN", "program": "dft", "energy_above_hull_meV_per_atom": 18, "magnetic_order": "antiferromagnetic", "kind_of_order_is_decided_in_this_method": false}, "notes_on_the_results": {"notes": ["In this calculation it is an insulator.", "All of one atom's couplings add up to: Fe +72.4 meV. In such a sum each counts as positive where it favours this order. The model fades them out between 7 and 14 Å, and each sum is of the faded ones, though the chief couplings are given whole. In the model, parallel spins lie 73 meV per spin above this order, with the structure held.", "In the model this order is stable against every small turn, so no spiral, canting or other order lies lower.", "In a classical Monte Carlo (UppASD) it orders at 13 K, against 280 K in mean field. Its couplings of over a twentieth of the strongest join the spins only into chains. The Monte Carlo's figure then rests on what little holds the order together, and on the shape of the sample that was simulated, so it isn't given as a value. Whether and where the real crystal orders would also depend on quantum fluctuations and on the anisotropy, which is left out.", "The magnons are from linear spin-wave theory without anisotropy. The long waves' speed in the slowest direction couldn't be settled.", "The response is on a k-mesh of 60 points, with a smearing of 0.05 eV.", "For Cr, Mn, Fe and Ni, r²SCAN's couplings are usually too strong (judging by Alaei et al., arXiv:2504.15764). Classical spins order too low, which partly hides that in the temperature.", "The remaining notes are on the crystal's structure and ground state.", "The magnetic order is undecided, since the states that were compared may fill their orbitals differently.", "A distortion to a lower symmetry strains the crystal by up to 0.5% and shifts atoms by up to 0.04 Å, which is averaged out in the structure that is given.", "Without a U, the gap in r²SCAN of a compound with moments on an open d shell can be several times too narrow."]}, "run_times": {"this_property": ["r²SCAN single point (24 atoms, 36 k-points, spin-polarised, light settings): 13 s on 16 vCPUs (AMD EPYC).", "r²SCAN single point with exchange couplings (24 atoms, 60 k-points, spin-polarised): 5.2 min on 16 vCPUs (Intel Xeon).", "UppASD, classical Heisenberg Monte Carlo temperature scan with the model's ground state and spin waves (2 spins and 50 couplings per cell, supercells of some thousands of spins): 2.8 min on 2 vCPUs (AMD EPYC).", "Together these used 93 vCPU-minutes."]}}